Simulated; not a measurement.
{"formula": "CaFeO3", "space_group": "P2_1/c", "property": "relaxed structure and formation energy", "method": {"name": "r²SCAN+U (U = 2.5 eV on Fe)", "program": "dft", "known_error": "On oxides and halides with a U in our tests, it missed measured formation enthalpies by 0.03 eV per atom and volumes by 1% on average. Its competing phases and elements may have used one too. Put on one zero, their energies agreed within 0.13 meV per atom in nine of ten, but about one magnetic run in fifty ended in another state."}, "notes": ["A learned potential took the relaxation's first steps, and DFT finished it. No distortion of lower symmetry was looked for, except any that an order of spins or orbitals brings, so the crystal may be unstable against one.", "The hull is built from a list of measured and predicted phases of these elements, in the same method. Most of those were relaxed by a learned potential and then loosely by DFT, which in a few left the potential's cell as it was.", "The energies of the metals with a U, and of O₂, F₂ and Cl₂, each have a shift that is fitted to measured formation enthalpies.", "A label such as Fe1 counts that element's sites, in the structure's order.", "The measured crystal that matches it was made under high pressure, and may be only metastable at normal pressure.", "The formation energy is relative to fcc Ca, Fe's fitted energy and O₂'s fitted energy.", "r²SCAN+U can choose the wrong magnetic order, or give one to a crystal that really has none."], "caution": "Some of these results are doubtful; see the notes after them.", "values": {"formation_energy_eV_per_atom": -2.231, "energy_above_hull_meV_per_atom": 0, "band_gap_eV": 0.0, "states_at_fermi_level_per_eV_per_atom": 0.06, "unenhanced_sommerfeld_coefficient_mJ_per_K2_per_mol_of_atoms": 0.14, "density_g_per_cm3": 4.46, "volume_Å3_per_atom": 10.71, "magnetic_order": "ferromagnetic", "kind_of_order_is_decided_in_this_method": true, "net_moment_μB_per_formula_unit": 4.0, "dimensions_of_bonding": 3, "is_polar": false, "nearest_neighbours_Å": {"Fe–O": 1.9, "Ca–O": 2.34}, "neighbours": {"Ca": "10 O (8 at 2.34 to 2.63 and 2 at 3.00 Å) [2 more O at 3.19 Å]", "Fe1": "6 O (4 at 1.90 and 2 at 1.91 Å) [FeO₆ octahedron]", "Fe2": "6 O (2 at 1.94 and 4 at 1.95 Å) [FeO₆ octahedron]", "O1": "2 Fe at 1.91 and 1.95 Å (156° apart) and 3 Ca (1 at 2.37, 1 at 2.56 and 1 at 2.62 Å)", "O2": "2 Fe at 1.90 and 1.95 Å (156° apart) and 3 Ca (1 at 2.36, 1 at 2.56 and 1 at 2.63 Å)", "O3": "2 Fe at 1.90 and 1.94 Å (157° apart) and 4 Ca (1 at 2.34, 1 at 2.43 and 2 at 3.00 Å)"}, "shortest_distances_of_other_pairs_Å": {"Ca–Fe": 3.1, "Ca–Ca": 3.72, "Fe–Fe": 3.76}, "lowest_mixture_of_other_formulas": [{"formula": "CaFe2O4", "space_group": "Pnma", "share_of_atoms": 0.7, "formation_energy_eV_per_atom": -2.192, "structure_is_from": "the Materials Project"}, {"formula": "CaO2", "space_group": "C2/c", "share_of_atoms": 0.3, "formation_energy_eV_per_atom": -2.259, "structure_is_from": "OQMD"}], "energy_above_that_mixture_meV_per_atom": -18}, "structure": {"cell": {"a": 5.311, "b": 5.363, "c": 9.204, "beta": 125.19}, "sites": [["Ca", "4e", 0.2421, 0.0401, 0.75], ["Fe", "2a", 0, 0, 0], ["Fe", "2d", 0.5, 0, 0.5], ["O", "4e", 0.1724, 0.2157, 0.4632], ["O", "4e", 0.2478, 0.7102, 0.4634], ["O", "4e", 0.3171, 0.0139, 0.247]], "relaxed_in": "r²SCAN+U (U = 2.5 eV on Fe)", "before_relaxation": {"source": "a calculated one from the Materials Project", "space_group": "P2_1/c", "cell": {"a": 5.371, "b": 5.503, "c": 9.273, "beta": 124.22}, "sites": [["Ca", "4e", 0.2375, 0.0494, 0.7485], ["Fe", "2a", 0, 0, 0], ["Fe", "2d", 0.5, 0, 0.5], ["O", "4e", 0.1604, 0.211, 0.4595], ["O", "4e", 0.245, 0.6994, 0.4584], ["O", "4e", 0.3304, 0.0153, 0.2552]]}}, "measured": ["Measured at an unlisted temperature: a = 5.313 Å, b = 5.347 Å, c = 9.206 Å and β = 125.19° (Takeda et al., Solid State Sciences 2, 673, 2000; COD 1526749). That crystal was made under high pressure. The relaxed volume is 0.2% larger. In the measured cell, the relaxed fractional coordinates put every atom within 0.03 Å of its measured place.", "The measured magnetic order is antiferromagnetic, in an incommensurate pattern, at 15 K, by neutron diffraction, on a powder (Woodward et al., Physical Review B, 2000).", "The measured ordered moment of its Fe atoms is 3.5 μB, the larger of two Fe moments, in a spiral model, at 15 K, by neutron diffraction, on a powder (Woodward et al., Physical Review B, 2000).", "The measured Néel temperature is 115 K (quoted by Matsuno et al., arXiv:cond-mat/0207250, 2002).", "A real order can be non-collinear, or repeat over a longer distance than any of the few arrangements that are calculated.", "An ordered moment that is measured by neutrons includes the orbital part, and in an antiferromagnet is lowered by zero-point fluctuations of the spins, while a calculated one is the spin within a sphere."], "notes_on_the_results": {"notes": ["The states at the Fermi level are averaged over about 0.1 eV. Its bands overlap so little that this average may be what gives it most of them, so they and the Sommerfeld coefficient are only rough.", "The crystal's structure is within 0.1 Å of space group Pnma.", "Through its 10 O, Ca shares faces with 2 Ca and 4 Fe, edges with 4 Ca and 4 Fe, and corners with 8 Ca. Through its 6 O, each Fe shares faces with 4 Ca, edges with 4 Ca, and corners with 6 Fe (Fe–O–Fe 156 to 157°).", "Another structure of this formula, one from the Materials Project in space group Pm-3m, lies 45 meV per atom above the crystal.", "Occupations of the d shells' natural orbitals, out of 1 for each spin, with U = 2.5 eV on Fe: Fe1, majority 1.00 × 2, 0.99, 0.82 × 2 and minority 0.33 × 2, 0.19, 0.17, 0.16; Fe2, majority 1.00 × 3, 0.91 × 2 and minority 0.28 × 2, 0.15, 0.14, 0.13.", "The electrons with a U may settle in several states, and this is the lowest that a search found in this cell.", "It has no gap, as the valence and conduction bands overlap, by at least 0.13 eV.", "The crystal comes out as a metal with its U, which suits insulators: a U favours moments, and an order of charges or orbitals that would open a gap can be missed."]}, "run_times": {"relaxation_and_ground_state": ["The learned potential PET-OMat, first guess at the structure, which DFT may not use (20 atoms): 12 s on 4 vCPUs (Intel Xeon).", "r²SCAN+U single point, 13 runs (20 atoms, spin-polarised): from 10 s (24 k-points, light settings) to 18 s (48 k-points) on 4 vCPUs (AMD EPYC), summing to 2.9 min.", "r²SCAN+U single point, 28 runs: from 8 s (20 atoms, 140 k-points, light settings) to 63 s (80 atoms, 48 k-points, spin-polarised, light settings) on 16 vCPUs (AMD EPYC), summing to 12 min.", "r²SCAN+U search for the lowest filling of the orbitals, 2 runs (20 atoms, 12 k-points, spin-polarised, light settings): 9 to 12 s each on 4 vCPUs (AMD EPYC).", "r²SCAN+U relaxation, 10 runs (spin-polarised): from 27 s (20 atoms, 96 k-points, 11 steps) to 8.3 min (80 atoms, 100 k-points, 6 steps) on 16 vCPUs (AMD EPYC), summing to 24 min.", "r²SCAN+U single point with band energies, 3 runs (20 atoms, 420 k-points, spin-polarised): from 34 s (bands at 40 k-points) to 59 s (bands at 311 k-points) on 16 vCPUs (AMD EPYC), summing to 2.2 min.", "Together these used 10 vCPU-hours."]}}